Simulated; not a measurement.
{"material": "amorphous In₇₆Ge₂₄ oxide", "family": "amorphous oxide semiconductors", "design": {"base": "In", "second": "Ge", "second_percent": 24, "third": null, "third_percent": 0, "fourth": null, "fourth_percent": 0}, "nominal_atomic_percent": {"Ge": 9.16, "In": 29.01, "O": 61.83}, "method": "One cell of this glass, which learned potentials quenched from the melt and DFT then relaxed. One cell's values scatter about the glass's. Springs kept the hot anions from pairing. So fast a quench leaves more disorder than a real glass has, and the composition may really crystallise or unmix. VASP then calculated the cells in r²SCAN+rVV10 at one k-point, without spin. A cell counts as relaxed if no force is over 0.15 eV/Å. A learned potential proposes how the ions follow a strain or a field, and directions in which it slides are pinned. That can leave one cell's modulus a fifth too high. The moduli are Voigt's averages, an upper bound. Neighbours are counted within 1.32 times the cation's usual distance to its three nearest anions, and their means are over the cations. The mean bond length averages each kind of bond's median. The formation energy is from the elements' crystals and molecules, whose runs had their own cutoff and k-meshes, with no correction. The electrons' responses are plain r²SCAN's. ε∞ is from our DFT code, by perturbation theory on a 3×3×3 mesh, with the cells as VASP had relaxed them. The ions' part of κ is VASP's, with Born charges from a finite field at one k-point. The spectrum is VASP's, of independent electrons on a 3×3×3 mesh, with the empty bands raised by HSE06's shift. Tauc's line is fitted where α is 30,000 to 200,000 per cm, and no gap is given where it ends well below the cells' lowest transitions. The index is at 633 nm, from our DFT code's ε∞, with that spectrum's dispersion.", "check_against_measurements": {"summary": "Against measurements on dense films and bulk glasses of oxides and oxynitrides, this method's mean error, and its root-mean-square error in a change, were: density 1% low and 5% (45 cases); Young's modulus 18% low and 21% (29 cases); index 1% high and 3% (34 cases); dielectric constant κ 3% low and 37% (76 cases); Tauc gap 13% low and 23% (31 cases, and 1 with no value). Over amorphous materials of all sorts, they were 1% high and 2% for 50 bond lengths, and 1% high and 13% for 53 coordination numbers. No formation energy or thermal conductivity was compared. Those cases had ε∞ from VASP's finite field at one k-point, so the index and κ with our DFT code's ε∞ haven't been compared with measurements.", "properties": {"density": {"bar": "met", "least_change_taken_as_resolved": "12%"}, "Young's modulus": {"bar": "missed, with an error in a change of 21% (23% among films), against a bar of 11% and 64% for predicting no change", "least_change_taken_as_resolved": "26%"}, "refractive index": {"bar": "missed, with an error in a change of 4.1% among films, against a bar of 3.5% and 19% for predicting no change", "least_change_taken_as_resolved": "7%"}, "dielectric constant κ": {"bar": "missed, with an error in a change of 37% (45% among films), against a bar of 15% and 90% for predicting no change", "least_change_taken_as_resolved": "57%"}, "mean bond length": {"bar": "missed, with an error in a change of 2.7% among films, against a bar of 2% and 22% for predicting no change", "least_change_taken_as_resolved": "4%"}, "mean coordination number": {"bar": "missed, with an error in a change of 13% (15% among films), against a bar of 10% and 69% for predicting no change", "least_change_taken_as_resolved": "17%"}}}, "atoms_in_the_cell": {"Ge": 9, "In": 28, "O": 60}, "density_g_per_cm3": 6.361, "youngs_modulus_gpa": 105.481, "mean_coordination": 5.459, "mean_bond_length_angstrom": 2.091, "formation_energy_ev_per_atom": -1.798, "static_dielectric_constant": 15.92, "refractive_index": 2.088, "bulk_modulus_gpa": 110.905, "shear_modulus_gpa": 39.315, "electronic_dielectric_constant": 4.147, "hse06_gap_between_levels_at_gamma_ev": 2.416, "failures": [], "structure_from_the_learned_potential": {"cubic_cell_side_angstrom": 10.837, "positions_angstrom": {"Ge": [[8.578, 3.652, 2.571], [3.434, 2.994, 1.461], [4.707, 2.445, 7.213], [5.436, 6.977, 5.155], [3.066, 7.485, 7.961], [8.987, 9.492, 6.803], [4.601, 10.159, 2.468], [0.295, 1.023, 9.356], [1.585, 6.537, 5.334]], "In": [[2.968, 10.521, 8.66], [5.486, 7.862, 10.456], [3.268, 9.42, 5.066], [5.986, 0.516, 0.011], [7.162, 0.884, 4.702], [6.394, 5.718, 2.193], [4.069, 3.901, 4.607], [7.514, 8.756, 2.533], [8.772, 6.389, 4.686], [4.823, 4.751, 9.886], [10.748, 9.408, 4.08], [5.894, 9.864, 7.865], [1.273, 9.381, 0.893], [9.991, 4.768, 7.56], [10.146, 6.805, 1.682], [0.609, 3.622, 0.59], [1.809, 1.051, 3.061], [0.359, 1.225, 6.162], [7.394, 6.862, 7.783], [0.159, 7.087, 9.427], [8.745, 9.704, 10.031], [8.387, 5.016, 10.276], [7.008, 3.828, 5.748], [3.121, 6.258, 2.216], [0.383, 4.012, 4.486], [8.079, 1.905, 7.997], [1.933, 3.513, 8.01], [9.192, 0.749, 1.873]], "O": [[8.9, 3.573, 8.898], [7.597, 4.26, 1.199], [3.247, 3.04, 6.304], [10.788, 5.9, 5.624], [2.012, 1.945, 1.13], [2.111, 5.272, 4.179], [1.487, 7.428, 1.728], [10.311, 8.388, 0.163], [7.71, 10.283, 0.927], [6.591, 5.754, 9.489], [9.73, 9.133, 8.336], [5.847, 7.821, 6.655], [9.178, 6.379, 8.788], [1.645, 1.089, 7.894], [1.514, 10.679, 10.126], [5.366, 5.29, 5.672], [1.794, 0.005, 4.905], [2.451, 4.51, 1.145], [10.129, 10.294, 5.773], [0.375, 3.359, 6.53], [1.826, 8.225, 8.944], [10.405, 5.43, 0.182], [4.802, 6.28, 0.751], [6.762, 7.176, 3.953], [8.357, 2.211, 5.906], [4.616, 5.035, 2.983], [8.231, 5.328, 6.454], [1.436, 8.19, 4.874], [3.865, 3.316, 8.713], [3.36, 2.559, 3.19], [9.892, 0.585, 10.607], [7.141, 0.479, 9.209], [8.604, 7.913, 6.197], [0.731, 2.731, 9.605], [2.726, 6.375, 6.649], [4.947, 0.83, 1.666], [0.174, 10.512, 2.348], [0.975, 5.348, 8.497], [9.568, 7.846, 3.369], [4.22, 6.75, 9.006], [7.855, 7.049, 1.329], [8.321, 10.327, 3.608], [6.266, 3.129, 7.735], [5.065, 10.279, 4.173], [7.018, 8.53, 9.162], [5.479, 8.841, 1.685], [2.846, 9.973, 2.403], [7.559, 4.61, 3.8], [5.544, 2.321, 5.336], [3.991, 7.55, 4.336], [9.917, 4.945, 3.1], [0.277, 2.032, 4.138], [3.584, 9.061, 7.19], [4.693, 9.843, 9.785], [9.973, 0.985, 7.978], [4.579, 0.71, 7.582], [9.882, 2.771, 1.632], [7.487, 10.479, 6.639], [4.841, 3.161, 0.462], [7.879, 2.051, 2.98]]}}, "structure_relaxed_by_dft": {"cubic_cell_side_angstrom": 10.802, "positions_angstrom": {"Ge": [[8.537, 3.615, 2.576], [3.493, 2.858, 1.414], [4.664, 2.437, 7.184], [5.415, 6.98, 5.136], [3.056, 7.456, 7.921], [9.003, 9.466, 6.829], [4.603, 10.094, 2.472], [0.292, 1.017, 9.341], [1.573, 6.575, 5.255]], "In": [[2.946, 10.467, 8.654], [5.461, 7.864, 10.437], [3.261, 9.425, 5.05], [5.89, 0.754, 10.787], [7.095, 0.838, 4.677], [6.383, 5.702, 2.169], [4.038, 3.909, 4.59], [7.476, 8.724, 2.509], [8.737, 6.348, 4.676], [4.816, 4.714, 9.838], [10.528, 9.368, 4.053], [5.867, 9.842, 7.851], [1.275, 9.34, 0.924], [9.96, 4.77, 7.533], [10.111, 6.757, 1.643], [0.644, 3.595, 0.614], [1.814, 1.039, 3.089], [0.424, 1.225, 6.161], [7.351, 6.83, 7.764], [0.111, 7.168, 9.341], [8.65, 9.703, 10.038], [8.371, 4.971, 10.242], [6.961, 3.806, 5.735], [3.116, 6.181, 2.138], [0.389, 3.995, 4.47], [8.057, 1.885, 7.945], [1.914, 3.551, 8.01], [9.165, 0.747, 1.866]], "O": [[8.875, 3.545, 8.848], [7.562, 4.216, 1.189], [3.205, 3.09, 6.301], [10.757, 5.9, 5.585], [2.019, 1.871, 1.121], [2.094, 5.283, 4.107], [1.492, 7.357, 1.674], [10.252, 8.384, 0.194], [7.601, 10.312, 0.965], [6.579, 5.699, 9.44], [9.714, 9.072, 8.38], [5.852, 7.83, 6.627], [9.129, 6.355, 8.766], [1.652, 1.099, 7.911], [1.501, 10.636, 10.13], [5.339, 5.292, 5.666], [1.966, 0.176, 4.992], [2.576, 4.415, 1.014], [10.216, 10.22, 5.831], [0.37, 3.354, 6.511], [1.837, 8.231, 8.916], [10.387, 5.377, 0.173], [4.794, 6.219, 0.707], [6.75, 7.163, 3.935], [8.303, 2.185, 5.85], [4.621, 5.034, 2.977], [8.191, 5.306, 6.433], [1.388, 8.236, 4.806], [3.831, 3.278, 8.72], [3.344, 2.575, 3.17], [9.833, 0.592, 10.587], [7.1, 0.509, 9.198], [8.619, 7.897, 6.177], [0.704, 2.739, 9.581], [2.711, 6.383, 6.577], [4.85, 0.82, 1.681], [0.19, 10.476, 2.37], [0.977, 5.409, 8.448], [9.49, 7.765, 3.316], [4.224, 6.728, 8.959], [7.807, 7.028, 1.264], [8.372, 10.251, 3.628], [6.229, 3.118, 7.722], [5.175, 10.246, 4.155], [6.991, 8.505, 9.137], [5.435, 8.742, 1.701], [2.845, 9.892, 2.48], [7.516, 4.581, 3.791], [5.479, 2.313, 5.322], [3.972, 7.569, 4.324], [9.874, 4.925, 3.091], [0.249, 2.013, 4.123], [3.589, 9.035, 7.165], [4.676, 9.855, 9.794], [9.938, 0.942, 7.952], [4.55, 0.706, 7.557], [9.861, 2.752, 1.645], [7.496, 10.447, 6.646], [4.923, 2.979, 0.38], [7.806, 2.009, 2.958]]}}, "run_times": ["r²SCAN response to a field in our DFT code, 4 runs (97 to 102 atoms): 26 to 28 s each on one H100."]}